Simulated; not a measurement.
{"formula": "KCrO2", "space_group": "R-3m", "property": "shifts of the vibrations at Γ with pressure", "method": {"name": "harmonic modes at Γ, from force constants by displacements in r²SCAN+U, in cells with 2% less and more volume, with the shape and atoms relaxed, in the same magnetic order", "program": "The DFT code, with our own scripts for the modes and their slopes", "known_error": "We haven't tested a magnet's slopes against measurement, but in 14 insulators without moments, half of 62 measured slopes, all under 10 cm⁻¹ per GPa, were met within 0.4."}, "notes": ["A Grüneisen parameter is −d ln ν/d ln V, and a slope is that times the frequency over the bulk modulus, both at zero pressure and 0 K.", "In our tests, two codes' Grüneisen parameters differed by up to 0.15 for lines above 170 cm⁻¹, and mostly by up to 0.4 for those from 90 to 150, and none under 90 was compared. For a line near 90 cm⁻¹ that pressure softens fast, they were −5.9 and −4.4.", "Polar modes are taken at their transverse frequencies.", "The magnetic order lowers the symmetry, and so splits some lines. Their means are given.", "The remaining notes are on the crystal's structure and ground state.", "In our tests on oxides, the gap in r²SCAN with a U missed measured ones by 0.5 eV on average, and was about as often too wide as too narrow.", "r²SCAN+U can choose the wrong magnetic order, or give one to a crystal that really has none."], "caution": "The crystal's structure or ground state is in some doubt; see the notes after the results.", "structure": {"cell": {"a": 3.055, "c": 17.85}, "sites": [["K", "3a", 0, 0, 0], ["Cr", "3b", 0, 0, 0.5], ["O", "6c", 0, 0, 0.2236]], "relaxed_in": "r²SCAN+U (U = 1 eV on Cr)", "starting_structure": "a measured one from the Crystallography Open Database"}, "values": {"highest_mode_slope_cm-1_per_GPa": 4.5, "highest_mode_gruneisen_parameter": 1.04, "least_gruneisen_parameter_of_modes_from_50_cm-1": 0.91, "modes": [{"frequency_cm-1": 140, "symmetry": "Eu", "allowed_in": "infrared", "gruneisen_parameter": 2.2, "slope_cm-1_per_GPa": 2.4, "kinetic_energy_and_motion": "K 68%, Cr 25%"}, {"frequency_cm-1": 254, "symmetry": "A2u", "allowed_in": "infrared", "gruneisen_parameter": 2.68, "slope_cm-1_per_GPa": 5.3, "kinetic_energy_and_motion": "K 68%, Cr 17%, O 15%"}, {"frequency_cm-1": 427, "symmetry": "Eu", "allowed_in": "infrared", "gruneisen_parameter": 1.66, "slope_cm-1_per_GPa": 5.5, "kinetic_energy_and_motion": "O 67%, Cr 33%; stretches Cr–O"}, {"frequency_cm-1": 440, "symmetry": "Eg", "allowed_in": "Raman", "gruneisen_parameter": 1.22, "slope_cm-1_per_GPa": 4.2, "kinetic_energy_and_motion": "O 100%; stretches Cr–O"}, {"frequency_cm-1": 531, "symmetry": "A2u", "allowed_in": "infrared", "gruneisen_parameter": 0.91, "slope_cm-1_per_GPa": 3.7, "kinetic_energy_and_motion": "O 59%, Cr 41%; stretches Cr–O"}, {"frequency_cm-1": 558, "symmetry": "A1g", "allowed_in": "Raman", "gruneisen_parameter": 1.04, "slope_cm-1_per_GPa": 4.5, "kinetic_energy_and_motion": "O 100%"}], "bulk_modulus_GPa": 129, "percent_change_of_axes_for_1_percent_of_volume": {"a": 0.32, "c": 0.37}}, "ground_state": {"method": "r²SCAN+U", "program": "dft", "energy_above_hull_meV_per_atom": 0, "magnetic_order": "antiferromagnetic"}, "notes_on_the_results": {"notes": ["A separate calculation of its harmonic spectrum, by frozen waves, found no imaginary mode at its own wavevectors.", "The remaining notes are on the crystal's structure and ground state.", "The lowest calculated mixture of competing phases rests on the fitted energy of Cr, with which that metal's compounds are usually off by 0.1 eV for each of its atoms, and seldom by over 0.3. Alloys and other metal-rich compounds of Cr are left out in r²SCAN+U, and one of them might lower the mixture."]}, "run_times": {"this_property": ["r²SCAN+U relaxation in a fixed cell, 7 runs (16 atoms, 225 k-points, spin-polarised): from 16 s (3 steps) to 24 s (4 steps) on 16 vCPUs (AMD EPYC), summing to 2.2 min.", "r²SCAN+U finite-difference Γ-point phonons with their ground state, 3 runs (16 atoms, 60 k-points, spin-polarised): 2.2 to 2.6 min each on 16 vCPUs (Intel Xeon), summing to 7.3 min.", "Together these used 2.5 vCPU-hours."]}}